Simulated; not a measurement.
{"formula": "Ag5GaSn", "space_group": "C2/c", "property": "electric field gradients and quadrupole couplings", "method": {"name": "r²SCAN", "program": "dft", "known_error": "In our tests on 74 crystals, 83 quadrupole couplings of various elements lay typically 10% from the measured ones, and within 25% four times in five, though small ones can be far off."}, "notes": ["The gradients are for atoms at rest. Vzz is the tensor's principal value of largest size. A coupling is the size of eQVzz/h, for the isotope's tabulated quadrupole moment Q (Stone, IAEA, INDC(NDS)-0833, 2021). A site's number counts its element's sites in the structure's order.", "Spin–orbit coupling is left out, which can move the gradients at and beside Sn. In our tests it moved some heavy elements' by next to nothing, and Bi's in Bi₂Se₃ by over half.", "The remaining notes are on the crystal's structure and ground state.", "r²SCAN puts grey tin, the reference for Sn, about 0.1 eV per atom too far below white tin, the metal (against the real difference in Mehl et al., arXiv:2010.07168). So a metal's formation energy can be about 0.1 eV too high for each Sn atom, as our fit to measured intermetallics also finds, with a wide scatter. That changes its energy above the hull only where elemental Sn is a competing phase."], "caution": "Some of these results are doubtful; see the notes after them.", "values": {"sites": {"Ag1": {"Vzz_1e21_V_per_m2": 2.44, "asymmetry": 0.94}, "Ag2": {"Vzz_1e21_V_per_m2": 2.6, "asymmetry": 0.33}, "Ag3": {"Vzz_1e21_V_per_m2": 2.34, "asymmetry": 0.57}, "Ga": {"Vzz_1e21_V_per_m2": 9.32, "asymmetry": 0.14, "Vzz_axis": "at 84° to its shortest bond (to Ag)", "isotope": "69Ga", "quadrupole_coupling_size_MHz": 38.5, "highest_NQR_line_MHz": 19.3}, "Sn": {"Vzz_1e21_V_per_m2": 12.1, "asymmetry": 0.49}}}, "structure": {"cell": {"a": 12.451, "b": 7.809, "c": 5.341, "beta": 98.94}, "sites": [["Ag", "4e", 0, 0.6039, 0.25], ["Ag", "8f", 0.1007, 0.0613, 0.6438], ["Ag", "8f", 0.1842, 0.4011, 0.4937], ["Ga", "4e", 0, 0.2504, 0.25], ["Sn", "4c", 0.25, 0.25, 0]], "relaxed_in": "r²SCAN", "starting_structure": "a calculated one from the Alexandria database"}, "ground_state": {"method": "r²SCAN", "program": "dft", "energy_above_hull_meV_per_atom": 38, "magnetic_order": "none"}, "notes_on_the_results": {"notes": ["By Löwdin's projections, Ga's p orbital along the axis of Vzz holds 0.68 electrons, and the two across it 0.97 each on average. These counts move charge from anions to cations, so they compare only between sites with like neighbours, and to about 0.03 electron. In our tests such counts followed large changes of a gradient, but not always those of about 10%.", "At Ag1, Ag2, Ag3 and Sn, a coarser mesh of k-points may change the gradient by up to a quarter, or by 0.04 × 10²¹ V/m² where it is small.", "Where the asymmetry is near 1, Vzz's sign and axis say little."]}, "run_times": {"this_property": ["r²SCAN single point with electric field gradients, 2 runs (14 atoms): 10 s (336 k-points) and 60 s (768 k-points) on 16 vCPUs.", "r²SCAN single point (14 atoms, 336 k-points): 26 s on 16 vCPUs (Intel Xeon).", "Together these used 26 vCPU-minutes."]}}